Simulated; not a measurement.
{"formula": "La2O3", "space_group": "R-3", "property": "band gap under pressure", "method": {"name": "r²SCAN, from cells of slightly less and more volume with the shape and atoms relaxed, at 0 K", "program": "dft", "known_error": "In our tests of r²SCAN on nine mostly stiff crystals without moments, the gap's dE/d ln V was on average 1.0 eV from the measured one and its dE/dP 7 meV per GPa, though a soft crystal's error per GPa can be many times that."}, "notes": ["The remaining notes are on the crystal's structure and ground state.", "The gap in r²SCAN is typically 20 to 30% too narrow, by our tests."], "values": {"gap_slope_with_pressure_meV_per_GPa": 27.3, "gap_slope_with_log_volume_eV": -2.32, "least_direct_gap_slope_with_log_volume_eV": -1.44, "hydrostatic_bulk_modulus_GPa": 84.9}, "measured": ["Measured on La2O3 (A-type hexagonal, P-3m1): bulk modulus 113 GPa.", "Measured on La2O3 (P-3m1): bulk modulus 102 GPa (powder, high-pressure X-ray diffraction)."], "structure": {"cell": {"a": 6.272, "c": 16.626}, "sites": [["La", "3a", 0, 0, 0], ["La", "3b", 0, 0, 0.5], ["La", "6c", 0, 0, 0.2084], ["O", "18f", 0.019, 0.2979, 0.0986]], "relaxed_in": "r²SCAN", "starting_structure": "a calculated one from the Alexandria database"}, "ground_state": {"method": "r²SCAN", "program": "dft", "energy_above_hull_meV_per_atom": 102, "band_gap_eV": 4.04, "magnetic_order": "none"}, "notes_on_the_results": {"notes": ["With 2% less and more volume (steps of 0.02 in ln V), and the shape and atoms relaxed, the pressure changes by +1.76 and −1.64 GPa, which is a bulk modulus of 84.9 GPa. Each 1% of volume changes a by 0.19% and c by 0.62%.", "The r²SCAN gap changes by +46 meV when squeezed and by −47 meV when stretched, so dE/d ln V is −2.32 eV and dE/dP is 27.3 meV per GPa.", "The least direct gap changes by +27 meV when squeezed and by −30 meV when stretched, so its dE/d ln V is −1.44 eV and its dE/dP is 17.0 meV per GPa.", "The remaining notes are on the crystal's structure and ground state.", "The crystal lies 102 meV per atom above another structure of this formula, one from the Materials Project in space group P-3m1."]}, "run_times": {"this_property": ["r²SCAN relaxation in a fixed cell, 5 runs (10 atoms, 6×6×6 k-mesh): from 5 s (1 step) to 15 s (2 steps) on 16 vCPUs, summing to 53 s.", "r²SCAN single point with band energies, 3 runs (10 atoms, 4×4×4 k-mesh, bands at 34 k-points): 8 to 9 s each on 4 vCPUs (AMD EPYC), summing to 26 s.", "Together these used 16 vCPU-minutes."]}}